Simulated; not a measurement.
{"formula": "V2O5", "space_group": "Pmmn", "property": "point defect", "of": {"defect": "Co on V's site"}, "method": {"name": "HSE06 supercell at one k-point, with the atoms relaxed from where r²SCAN+rVV10 left them after a search in PBEsol, and corrected for its size", "program": "VASP 6.6.1, with our DFT code for the band gap and the permittivities, and pydefect 0.10.1 for the correction", "known_error": "Twelve levels of V to Ni in five semiconductors, none an oxide or halide, lay 0.2 eV too near the valence band on average and up to 0.75; those tests had no relaxation in the hybrid."}, "notes": ["Charges from +4 to −4 were calculated, in a supercell of 112 atoms whose images lie 11.0 Å apart. There, at one mean-value k-point, away from Γ, VASP relaxed 62 defect structures with PBEsol, and then, with r²SCAN+rVV10, the best at each charge that the defect held. A relaxation stops, often at its first step in the second functional, once it is predicted to gain under 4 meV more in the first or 8 meV in the second, and that gain is counted. One that runs out of steps may have up to 50 meV left. The size correction (after Kumagai and Oba) uses a static permittivity of 5 to 27 by axis.", "The remaining notes are on the crystal's structure and ground state.", "A real form can lie above another if it is made at high pressure or temperature. DFT can also misrank two forms, as r²SCAN puts rutile above anatase, and hcp Co above bcc.", "In our tests on thirteen oxides of pentavalent V, the gap in r²SCAN was from 13% narrower than the measured one to 30% wider, and more often wider."], "caution": "Some of these results are doubtful; see the notes after them.", "structure": {"origin_choice": 2, "cell": {"a": 3.535, "b": 11.564, "c": 4.222}, "sites": [["V", "4e", 0.25, 0.1018, 0.1118], ["O", "2a", 0.25, 0.25, 1.0064], ["O", "4e", 0.25, 0.1032, 0.4852], ["O", "4e", 0.25, 0.5687, 0.9962]], "relaxed_in": "r²SCAN+rVV10", "starting_structure": "a calculated one from the Materials Project"}, "values": {"stable_charges": null, "transition_levels": null}, "ground_state": {"method": "r²SCAN+rVV10", "program": "our DFT code", "energy_above_hull_meV_per_atom": 13, "magnetic_order": "none"}, "notes_on_the_results": {"notes": ["VASP then relaxed the perfect cell and nine of the defect's structures in HSE06, on the same lattice but without dispersion forces. The perfect cell's atoms moved by up to 0.04 Å, which gained 0.68 eV, and the defect's structures were given the same moves beforehand. The valence-band top is the perfect cell's highest level, moved by r²SCAN's step from its k-point to the true top. The gap of 3.38 eV is HSE06's by our DFT code on r²SCAN's structure, plus the 0.12 eV by which relaxing widened it at the cell's k-point.", "With r²SCAN+rVV10, VASP also ran the states that are stable or nearly so in a larger supercell, of 224 atoms whose images lie 14.3 Å apart, but not every run there finished and came to rest. So they all keep the first cell's energies.", "Its levels in HSE06 aren't settled, since not every run finished soundly.", "Counting from the valence-band top, the study from r²SCAN+rVV10's energies, in HSE06's gap of 3.26 eV on r²SCAN's structure, has (+4/+3) at 0.32 eV; (+3/+2) at 1.33 eV; (+2/0) at 1.66 eV; (0/−1) at 2.08 eV; (−1/−2) at 2.45 eV.", "These further numbers aren't settled. By HSE06's own states, at +3, +2, +1, −1 and −2, (+3/+2) lies 0.87 eV above the valence-band top, (+2/−1) lies 1.37 eV below the conduction-band bottom and (−1/−2) lies 1.10 eV below the conduction-band bottom.", "The remaining notes are on the crystal's structure and ground state.", "The crystal's relaxation moved far from the starting structure.", "The crystal lies 13 meV per atom above another structure of this formula, one from our own calculations in space group P4/n."]}, "run_times": {"this_property": ["Our DFT code, r²SCAN single point, 2 runs (14 atoms): 8 s (48 k-points) and 14 s (224 k-points) on 4 vCPUs (AMD EPYC).", "Our DFT code, r²SCAN single point with band energies (14 atoms, 48 k-points, bands at 97 k-points): 6 s on 16 vCPUs (AMD EPYC).", "Our DFT code, r²SCAN single point with band energies, 3 runs (14 atoms): from 8 s (48 k-points, bands at 8 k-points) to 13 s (120 k-points, bands at 4 k-points) on 4 vCPUs (AMD EPYC), summing to 31 s.", "Our DFT code, HSE06 single point with band energies (14 atoms, 64 k-points, bands at 3 k-points): 50 s on 16 vCPUs (AMD EPYC).", "Our DFT code, r²SCAN DFPT Γ-point phonons, permittivity and Born charges with their ground state (14 atoms, 100 k-points, further k-points of its own for the field's response): 26 s on 16 vCPUs (AMD EPYC).", "pydefect, finite-size charge corrections, 77 runs: 2 to 6 s each on 4 vCPUs, summing to 3.9 min.", "Its runs, timed or not, include those on the perfect crystal, and the semilocal search for the defect's structures."]}}